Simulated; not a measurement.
{"material": "amorphous SiO₂/largely crystalline HfO₂ with an oxide layer of 75% Sr and 25% Mo", "family": "dipole layers between amorphous silica and largely crystalline hafnia", "design": {"dopant": "Sr", "codopant": "Mo", "share": 25}, "added_cations_1e14_per_cm2": {"Mo": 1.81, "Sr": 5.44}, "method": "Learned potentials made this structure. NEP89 quenched the two films, and PET-MAD relaxed them, and then, with every mass set to 25 u, melted the middle of the stack at 5000 K, held it at 3200 K for 4.5 ps, cooled it to 1400 K in 9 ps and then to 100 K, and relaxed it. r²SCAN at 500 eV (PAW, Γ point, dipole correction) then relaxed it for up to 12 steps, towards 0.12 eV/Å. Atoms tagged 0 stayed where the potentials put them, and those tagged 2 moved as one body. The undoped stacks' and crystalline oxides' values were calculated beforehand in the DFT code, with the same PAW files. A threshold shift is the vacuum step of a blank, which is the same stack with a layer of HfO₂, less this stack's.", "check_against_measurements": "This method missed its check: for six elements, differences between mean shifts were 0.32 V off, where 0.25 was allowed and predicting no change gives 0.44. That supports a large change's direction, and not its size. The other quantities are unchecked. No measured shift was compared for Mo. Measured with Sr alone, in other stacks: the most negative of five caps of unknown dose (Kirsch et al., Applied Physics Letters, 2008), whose shifts were 0.25 to 0.6 V in size (Sivasubramani et al., VLSI Symposium 2007).", "limits": "There is no silicon channel, gate metal or fixed charge, and the layer was put at the interface by hand. The potentials have no explicit long-range electrostatics. PET-MAD's energies favour large dipoles more than r²SCAN's do, so it probably exaggerates differences between layers. The slab's free faces can set its gap. The melt's height is fixed by an assumed volume for each oxide, which the added thickness mostly repeats.", "note": "This is one small glass. Its step scatters from glass to glass by 0.6 to 1.2 V, depending on the layer, so only the mean of many is a prediction. A state's shares are as the DFT code divides it among the atoms, and another division would give other shares.", "zero_of_the_shifts": "The blank only adds HfO₂ to HfO₂, which should shift nothing, yet its vacuum step lies 0.26 ± 0.05 V from that of the stack with no layer, for an unknown cause. So the zero of these shifts is unsure by about that much, and those from the blank were mostly more negative than the measured ones.", "threshold_shift_of_all_cells_V": {"mean": -0.851, "standard_error": 0.081, "cells": 127, "mean_from_the_stack_with_no_layer": -0.588}, "r2SCAN": {"vacuum_step_hafnia_less_silica_eV": -1.093, "slab_gap_eV": 3.173, "highest_filled_state_shares": {"O": 0.94, "Si": 0.0, "Hf": 0.05, "Sr": 0.01, "Mo": 0.0}, "lowest_empty_state_shares": {"O": 0.4, "Si": 0.0, "Hf": 0.03, "Sr": 0.01, "Mo": 0.55}, "threshold_shift_V": -0.581, "largest_force_left_eV_per_angstrom": 0.078, "dopants": {"Mo": {"effective_coordination_number": 4.38, "oxygen_bond_angstrom": 1.83, "share_of_its_oxygens_on_Si": 0.0, "share_of_its_oxygens_on_Hf": 0.7}, "Sr": {"effective_coordination_number": 5.55, "oxygen_bond_angstrom": 2.561, "share_of_its_oxygens_on_Si": 0.32, "share_of_its_oxygens_on_Hf": 0.64}}, "Si_O_Si_bridges": 45, "oxygens_on_one_Si": 6, "O_O_bonds": 0}, "structure_from_the_learned_potentials": {"cell_angstrom": [10.5, 10.5, 30.0], "elements": "O O O Si O O O Si Si Si O O O O Si O O O O O O O O O O Si Si O O O Si Si O Si O O Si O O O Si Si Si O Si O O Si O O O O O O O O Si O Si O O Si Si O Si O Si Si O Si O O O Hf O O Hf O O Hf O O O Hf O O Hf Hf Hf O O Hf Hf O O O Hf Hf O O O O O O O Hf O Hf Hf Hf O O O O O O O Hf O O Hf O O Hf O Hf O O O Hf Hf O Hf O O O O O O O O Hf Hf O Sr O Sr O O Sr Sr Mo O Sr O Sr O O O Mo O O O O", "tags": "10011101101011011000001010011010111000100000101001110010001011000011011122122111111212222111221121222212211112121222111122112111111121211222212111111111111111111111", "positions_angstrom": [[1.926, 3.074, 13.117], [8.244, 7.063, 5.348], [1.873, 1.411, 7.167], [1.647, 3.644, 11.582], [1.049, 5.143, 11.871], [2.571, 6.275, 10.263], [1.326, 9.439, 7.436], [6.979, 5.643, 11.172], [9.788, 2.797, 9.745], [7.905, 9.722, 8.643], [6.616, 1.359, 11.872], [9.821, 8.393, 6.626], [7.817, 6.744, 12.012], [2.52, 10.455, 12.438], [4.308, 3.884, 6.556], [1.53, 8.005, 11.892], [5.643, 3.174, 10.218], [9.495, 9.501, 8.973], [7.973, 9.884, 5.432], [5.726, 4.216, 5.833], [7.394, 2.097, 5.7], [3.8, 10.243, 7.661], [6.963, 9.279, 12.519], [7.485, 3.846, 7.749], [7.356, 5.731, 9.601], [7.238, 3.66, 6.136], [0.405, 1.994, 6.916], [0.497, 2.694, 10.876], [7.29, 4.144, 11.795], [1.698, 5.361, 7.903], [4.625, 7.049, 12.297], [2.68, 9.256, 8.284], [3.044, 3.658, 10.707], [2.651, 9.196, 11.463], [8.312, 2.283, 10.21], [7.784, 0.582, 7.762], [1.443, 4.853, 6.372], [3.001, 4.612, 5.862], [0.217, 2.571, 14.992], [8.394, 4.509, 5.358], [8.338, 4.94, 8.607], [3.43, 1.327, 7.556], [1.965, 6.646, 8.842], [0.536, 7.417, 8.899], [7.264, 7.81, 13.124], [4.382, 4.26, 8.16], [9.55, 4.372, 9.525], [0.031, 8.687, 8.028], [7.431, 8.528, 7.604], [2.446, 9.587, 9.883], [4.112, 8.439, 11.627], [5.689, 7.322, 13.496], [0.649, 3.451, 6.279], [0.347, 5.81, 5.569], [7.164, 9.936, 10.048], [4.195, 2.248, 6.469], [9.213, 5.822, 5.884], [9.158, 5.789, 7.511], [6.972, 2.724, 11.029], [9.852, 1.128, 6.036], [3.278, 6.262, 12.797], [1.378, 3.682, 14.672], [8.248, 0.815, 6.208], [3.086, 7.684, 8.223], [8.273, 8.459, 6.189], [10.147, 2.132, 8.311], [2.006, 6.451, 11.774], [4.194, 3.356, 9.537], [3.798, 1.894, 9.028], [7.565, 10.451, 11.574], [0.946, 2.776, 17.708], [5.407, 6.056, 11.268], [9.238, 0.982, 22.377], [5.314, 9.819, 23.077], [3.67, 1.104, 16.185], [4.04, 2.676, 24.275], [5.513, 6.14, 22.765], [9.04, 3.392, 19.369], [9.566, 7.845, 21.887], [4.48, 4.418, 19.96], [3.171, 8.183, 18.474], [5.231, 2.15, 18.048], [9.813, 0.203, 15.69], [2.933, 7.702, 24.021], [5.038, 9.47, 20.676], [1.146, 4.352, 22.582], [5.407, 2.606, 22.735], [7.867, 0.94, 23.913], [0.476, 6.349, 22.565], [0.237, 7.961, 15.961], [0.731, 5.602, 18.214], [5.08, 0.806, 19.707], [2.693, 4.355, 23.884], [3.494, 9.657, 24.47], [8.849, 3.635, 22.029], [7.306, 6.671, 21.694], [0.075, 2.551, 22.842], [1.086, 0.206, 19.315], [6.113, 8.088, 23.566], [6.962, 5.927, 24.262], [3.9, 4.26, 22.239], [6.428, 4.325, 22.358], [5.356, 10.113, 17.72], [8.827, 9.461, 23.875], [1.239, 8.297, 23.112], [0.095, 6.944, 19.468], [3.052, 0.902, 18.897], [3.336, 9.711, 17.109], [3.157, 2.7, 17.464], [8.088, 7.561, 23.436], [6.667, 5.885, 16.47], [9.236, 2.61, 24.394], [7.114, 0.693, 19.679], [1.562, 2.685, 24.447], [1.664, 6.111, 24.326], [1.217, 0.694, 22.906], [5.795, 2.778, 15.681], [8.1, 5.049, 20.451], [9.722, 0.893, 18.373], [3.66, 8.375, 15.792], [10.325, 9.79, 22.313], [3.967, 7.73, 22.363], [9.705, 10.119, 20.456], [9.663, 2.156, 16.724], [6.251, 10.497, 24.652], [6.418, 4.19, 17.227], [4.646, 6.294, 20.521], [5.155, 2.577, 20.652], [8.601, 6.584, 19.228], [3.311, 8.095, 20.429], [0.659, 3.841, 19.448], [10.199, 5.325, 20.74], [8.0, 4.253, 23.76], [2.657, 3.675, 19.471], [6.53, 0.878, 22.348], [1.669, 6.866, 20.806], [5.829, 0.07, 15.023], [6.761, 2.692, 24.243], [9.392, 5.986, 23.772], [3.917, 0.88, 22.399], [4.118, 5.968, 24.284], [8.84, 1.483, 20.148], [2.793, 1.076, 24.045], [4.297, 4.485, 17.753], [9.14, 5.946, 15.729], [8.405, 3.687, 16.662], [6.135, 8.143, 15.941], [1.858, 9.558, 20.713], [1.363, 10.273, 17.247], [7.447, 8.689, 19.701], [0.272, 0.618, 13.313], [10.073, 9.306, 16.838], [0.164, 8.77, 18.627], [2.528, 6.256, 16.414], [6.52, 4.542, 19.274], [4.15, 1.336, 13.679], [8.079, 7.751, 14.465], [9.073, 0.222, 11.899], [2.685, 3.552, 15.643], [5.948, 1.113, 16.45], [8.414, 8.842, 17.263], [0.492, 2.05, 20.579], [0.844, 5.174, 14.807], [7.65, 1.181, 16.803]]}, "structure_after_r2SCAN": {"cell_angstrom": [10.5, 10.5, 30.0], "elements": "O O O Si O O O Si Si Si O O O O Si O O O O O O O O O O Si Si O O O Si Si O Si O O Si O O O Si Si Si O Si O O Si O O O O O O O O Si O Si O O Si Si O Si O Si Si O Si O O O Hf O O Hf O O Hf O O O Hf O O Hf Hf Hf O O Hf Hf O O O Hf Hf O O O O O O O Hf O Hf Hf Hf O O O O O O O Hf O O Hf O O Hf O Hf O O O Hf Hf O Hf O O O O O O O O Hf Hf O Sr O Sr O O Sr Sr Mo O Sr O Sr O O O Mo O O O O", "tags": "10011101101011011000001010011010111000100000101001110010001011000011011122122111111212222111221121222212211112121222111122112111111121211222212111111111111111111111", "positions_angstrom": [[1.956, 2.926, 13.01], [8.244, 7.063, 5.348], [1.873, 1.411, 7.167], [1.657, 3.593, 11.541], [1.064, 5.089, 11.872], [2.56, 6.253, 10.256], [1.326, 9.439, 7.436], [6.972, 5.611, 11.132], [9.782, 2.796, 9.733], [7.905, 9.722, 8.643], [6.638, 1.34, 11.859], [9.821, 8.393, 6.626], [7.835, 6.734, 11.896], [2.588, 10.371, 12.431], [4.308, 3.884, 6.556], [1.549, 7.958, 11.9], [5.644, 3.156, 10.22], [9.495, 9.501, 8.973], [7.973, 9.884, 5.432], [5.726, 4.216, 5.833], [7.394, 2.097, 5.7], [3.8, 10.243, 7.661], [7.031, 9.249, 12.482], [7.485, 3.846, 7.749], [7.318, 5.713, 9.56], [7.238, 3.66, 6.136], [0.405, 1.994, 6.916], [0.508, 2.684, 10.813], [7.313, 4.127, 11.777], [1.698, 5.361, 7.903], [4.642, 6.984, 12.271], [2.68, 9.256, 8.284], [3.049, 3.669, 10.671], [2.689, 9.128, 11.445], [8.302, 2.282, 10.175], [7.784, 0.582, 7.762], [1.443, 4.853, 6.372], [3.001, 4.612, 5.862], [0.288, 2.244, 14.886], [8.394, 4.509, 5.358], [8.338, 4.94, 8.607], [3.43, 1.327, 7.556], [1.965, 6.646, 8.842], [0.536, 7.417, 8.899], [7.313, 7.769, 13.048], [4.382, 4.26, 8.16], [9.539, 4.376, 9.531], [0.031, 8.687, 8.028], [7.431, 8.528, 7.604], [2.444, 9.563, 9.884], [4.136, 8.354, 11.564], [5.747, 7.267, 13.418], [0.649, 3.451, 6.279], [0.347, 5.81, 5.569], [7.14, 9.935, 10.029], [4.195, 2.248, 6.469], [9.213, 5.822, 5.884], [9.158, 5.789, 7.511], [6.981, 2.707, 11.017], [9.852, 1.128, 6.036], [3.3, 6.201, 12.784], [1.432, 3.369, 14.586], [8.248, 0.815, 6.208], [3.086, 7.684, 8.223], [8.273, 8.459, 6.189], [10.147, 2.132, 8.311], [2.018, 6.397, 11.778], [4.202, 3.355, 9.532], [3.798, 1.894, 9.028], [7.588, 10.44, 11.542], [1.099, 2.301, 17.541], [5.394, 5.967, 11.246], [9.449, 0.438, 22.127], [5.525, 9.275, 22.828], [3.767, 0.695, 16.009], [4.251, 2.132, 24.025], [5.724, 5.596, 22.515], [9.25, 2.868, 19.066], [9.777, 7.312, 21.615], [4.676, 3.89, 19.726], [3.354, 7.719, 18.231], [5.314, 1.73, 17.866], [9.877, -0.116, 15.572], [3.144, 7.158, 23.771], [5.218, 8.937, 20.43], [1.357, 3.808, 22.332], [5.618, 2.062, 22.485], [8.078, 0.396, 23.663], [0.687, 5.804, 22.315], [0.253, 7.65, 15.673], [0.97, 5.117, 18.045], [5.235, 0.293, 19.474], [2.904, 3.811, 23.634], [3.705, 9.113, 24.22], [9.035, 3.06, 21.751], [7.521, 6.121, 21.436], [0.286, 2.006, 22.592], [1.228, -0.286, 19.101], [6.324, 7.544, 23.316], [7.173, 5.383, 24.012], [4.111, 3.715, 21.989], [6.639, 3.781, 22.108], [5.467, 9.708, 17.5], [9.038, 8.916, 23.625], [1.45, 7.753, 22.862], [0.292, 6.464, 19.255], [3.194, 0.384, 18.7], [3.43, 9.298, 16.884], [3.265, 2.273, 17.283], [8.3, 7.017, 23.186], [6.7, 5.496, 16.196], [9.447, 2.065, 24.144], [7.276, 0.193, 19.449], [1.774, 2.141, 24.197], [1.875, 5.567, 24.076], [1.428, 0.149, 22.656], [5.837, 2.409, 15.466], [8.292, 4.529, 20.169], [9.861, 0.404, 18.176], [3.742, 7.99, 15.552], [10.536, 9.246, 22.063], [4.178, 7.185, 22.113], [9.847, 9.603, 20.225], [9.736, 1.803, 16.63], [6.462, 9.952, 24.402], [6.526, 3.794, 16.954], [4.829, 5.776, 20.248], [5.362, 2.051, 20.422], [8.804, 6.052, 18.958], [3.507, 7.571, 20.186], [0.858, 3.354, 19.28], [10.37, 4.82, 20.517], [8.211, 3.709, 23.51], [2.841, 3.136, 19.291], [6.742, 0.334, 22.098], [1.88, 6.321, 20.568], [5.896, -0.28, 14.832], [6.972, 2.148, 23.993], [9.603, 5.441, 23.522], [4.128, 0.336, 22.149], [4.33, 5.424, 24.034], [8.988, 0.98, 19.96], [3.004, 0.532, 23.796], [4.409, 4.057, 17.554], [9.187, 5.628, 15.493], [8.504, 3.364, 16.445], [6.221, 7.791, 15.877], [1.976, 9.001, 20.468], [1.472, 9.814, 17.036], [7.694, 8.188, 19.537], [0.318, 0.284, 13.284], [10.126, 8.929, 16.654], [0.277, 8.26, 18.37], [2.734, 5.846, 16.269], [6.702, 4.039, 19.011], [4.206, 1.288, 13.63], [8.151, 7.613, 14.365], [9.099, 0.231, 11.817], [2.793, 3.151, 15.464], [6.028, 0.728, 16.262], [8.481, 8.424, 17.106], [0.662, 1.535, 20.369], [0.924, 4.857, 14.781], [7.731, 0.874, 16.631]]}, "run_times": ["melt and quench of 2 cells with the learned potential PET-MAD, 64 runs (164 atoms): 2,013 to 4,847 s each on 4 vCPUs (AMD EPYC, Intel Xeon).", "r²SCAN relaxation, 128 runs (164 atoms): 104 to 1,006 s each on 16 vCPUs (AMD EPYC, Intel Xeon).", "HSE06 single point, 4 runs (164 atoms): 482 to 941 s each on 16 vCPUs (AMD EPYC, Intel Xeon)."]}